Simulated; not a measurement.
{"material": "amorphous SiO₂/largely crystalline HfO₂ with an oxide layer of 50% Ba and 50% Ta", "family": "dipole layers between amorphous silica and largely crystalline hafnia", "design": {"dopant": "Ta", "codopant": "Ba", "share": 50}, "added_cations_1e14_per_cm2": {"Ba": 3.63, "Ta": 3.63}, "method": "Learned potentials made this structure. NEP89 quenched the two films, and PET-MAD relaxed them, and then, with every mass set to 25 u, melted the middle of the stack at 5000 K, held it at 3200 K for 4.5 ps, cooled it to 1400 K in 9 ps and then to 100 K, and relaxed it. r²SCAN at 500 eV (PAW, Γ point, dipole correction) then relaxed it for up to 12 steps, towards 0.12 eV/Å. Atoms tagged 0 stayed where the potentials put them, and those tagged 2 moved as one body. The undoped stacks' and crystalline oxides' values were calculated beforehand in the DFT code, with the same PAW files. A threshold shift is the vacuum step of a blank, which is the same stack with a layer of HfO₂, less this stack's.", "check_against_measurements": "This method missed its check: for six elements, differences between mean shifts were 0.32 V off, where 0.25 was allowed and predicting no change gives 0.44. That supports a large change's direction, and not its size. The other quantities are unchecked. No measured shift was compared for Ba.", "limits": "There is no silicon channel, gate metal or fixed charge, and the layer was put at the interface by hand. The potentials have no explicit long-range electrostatics. PET-MAD's energies favour large dipoles more than r²SCAN's do, so it probably exaggerates differences between layers. The slab's free faces can set its gap. The melt's height is fixed by an assumed volume for each oxide, which the added thickness mostly repeats.", "note": "This is one small glass. Its step scatters from glass to glass by 0.6 to 1.2 V, depending on the layer, so only the mean of many is a prediction. A state's shares are as the DFT code divides it among the atoms, and another division would give other shares.", "zero_of_the_shifts": "The blank only adds HfO₂ to HfO₂, which should shift nothing, yet its vacuum step lies 0.26 ± 0.05 V from that of the stack with no layer, for an unknown cause. So the zero of these shifts is unsure by about that much, and those from the blank were mostly more negative than the measured ones.", "threshold_shift_of_all_cells_V": {"mean": -0.731, "standard_error": 0.082, "cells": 128, "mean_from_the_stack_with_no_layer": -0.466}, "r2SCAN": {"vacuum_step_hafnia_less_silica_eV": -0.47, "slab_gap_eV": 3.688, "highest_filled_state_shares": {"Si": 0.01, "O": 0.93, "Hf": 0.05, "Ta": 0.0, "Ba": 0.01}, "lowest_empty_state_shares": {"Si": 0.0, "O": 0.36, "Hf": 0.1, "Ta": 0.53, "Ba": 0.0}, "threshold_shift_V": -1.314, "largest_force_left_eV_per_angstrom": 0.293, "dopants": {"Ba": {"effective_coordination_number": 5.3, "oxygen_bond_angstrom": 2.667, "share_of_its_oxygens_on_Si": 0.35, "share_of_its_oxygens_on_Hf": 0.57}, "Ta": {"effective_coordination_number": 5.19, "oxygen_bond_angstrom": 1.952, "share_of_its_oxygens_on_Si": 0.11, "share_of_its_oxygens_on_Hf": 0.67}}, "Si_O_Si_bridges": 44, "oxygens_on_one_Si": 8, "O_O_bonds": 0}, "structure_from_the_learned_potentials": {"cell_angstrom": [10.5, 10.5, 30.0], "elements": "Si Si Si O O Si O Si O O O O O Si O Si O Si O O O Si O O Si O O O O O Si Si Si O Si Si O Si O O O O Si O Si O O O O O Si Si O O O Si Si O O O Si O O Si O O O O O O O O O O Hf O Hf Hf Hf O O Hf O O O O O O Hf Hf O Hf Hf O O Hf Hf O O Hf Hf Hf O O O Hf O Hf O Hf Hf O O O O O Hf O O Hf O O O O O O O O O O Hf O O O O O Hf O O Hf O O O Hf Ta O O O O Ba O O Ba Ta Ta O O O O O Ta Ba O Ba O O", "tags": "0111111110000101010111011111001000110011111001111100000000010000100101112111222211211221122121221212212121112212111211221111212112112221212222211111111111111111111111", "positions_angstrom": [[6.223, 4.49, 6.672], [6.12, 4.204, 9.847], [8.564, 2.585, 10.815], [3.302, 7.196, 13.473], [10.379, 8.143, 13.883], [2.684, 5.72, 9.81], [1.516, 4.586, 9.397], [9.507, 8.01, 12.567], [3.225, 5.561, 11.356], [4.187, 0.811, 6.021], [7.568, 8.087, 6.123], [6.368, 3.982, 8.2], [7.666, 4.291, 5.924], [3.484, 8.746, 13.925], [9.73, 7.758, 7.604], [3.976, 5.819, 12.84], [4.166, 2.169, 8.215], [8.596, 1.493, 13.693], [9.373, 4.705, 7.858], [9.086, 1.963, 12.191], [3.787, 4.438, 13.595], [3.898, 9.465, 11.14], [4.89, 8.663, 6.476], [8.303, 6.878, 12.724], [7.237, 9.813, 12.479], [6.205, 5.839, 10.127], [8.771, 9.418, 12.24], [6.7, 9.968, 10.936], [3.679, 10.112, 8.315], [10.27, 10.38, 7.332], [7.397, 0.012, 9.532], [9.988, 9.17, 8.346], [6.169, 7.696, 6.932], [6.127, 0.39, 8.497], [5.316, 7.028, 9.515], [6.859, 6.967, 13.509], [9.416, 6.224, 5.574], [9.2, 7.764, 6.069], [9.878, 3.39, 10.258], [4.005, 6.167, 8.911], [4.225, 9.584, 12.715], [10.447, 7.854, 11.245], [1.225, 8.322, 10.378], [8.571, 9.499, 9.023], [10.389, 3.931, 8.871], [4.655, 8.194, 10.468], [8.186, 1.394, 9.791], [7.381, 3.658, 10.77], [1.798, 7.002, 9.776], [9.574, 0.419, 14.425], [9.216, 4.729, 6.228], [3.746, 9.859, 6.695], [6.428, 7.874, 8.555], [5.076, 3.48, 6.066], [2.205, 9.547, 6.154], [0.645, 10.102, 5.998], [0.906, 2.618, 6.329], [0.977, 9.071, 8.966], [0.717, 1.18, 5.526], [4.829, 3.486, 10.396], [3.995, 2.358, 6.595], [5.842, 6.102, 6.634], [2.51, 2.918, 6.203], [4.596, 0.791, 8.978], [4.204, 0.497, 10.542], [0.59, 2.769, 7.949], [10.373, 3.712, 5.652], [2.287, 9.245, 11.163], [10.183, 8.895, 5.303], [6.635, 8.651, 13.531], [7.138, 0.71, 13.287], [4.39, 9.022, 15.246], [9.729, 4.693, 22.874], [3.144, 3.42, 19.068], [10.037, 4.401, 20.284], [8.578, 2.952, 19.986], [0.98, 0.558, 23.167], [6.229, 8.467, 24.264], [2.725, 3.22, 24.267], [6.229, 9.94, 22.875], [6.72, 4.306, 16.925], [9.763, 1.19, 20.44], [6.228, 1.968, 22.682], [7.305, 7.992, 20.3], [3.021, 6.034, 18.766], [4.477, 1.923, 24.64], [0.978, 1.928, 24.64], [4.551, 1.219, 20.933], [6.537, 2.259, 20.535], [9.728, 3.222, 24.267], [2.73, 9.943, 22.881], [1.108, 9.691, 19.077], [6.225, 3.219, 24.266], [1.623, 9.195, 17.138], [0.978, 7.176, 24.64], [9.732, 8.471, 24.269], [3.154, 10.356, 16.589], [2.729, 1.971, 22.681], [4.432, 6.347, 21.047], [4.478, 0.556, 23.166], [4.476, 5.805, 23.16], [5.205, 4.001, 18.325], [6.232, 7.217, 22.678], [9.817, 9.476, 20.253], [7.974, 1.924, 24.638], [0.276, 9.544, 15.258], [0.74, 2.904, 20.552], [2.675, 1.859, 20.277], [7.979, 7.174, 24.633], [0.978, 5.81, 23.164], [6.269, 9.516, 16.046], [0.974, 4.37, 24.693], [5.957, 2.177, 18.658], [1.196, 0.504, 20.974], [5.598, 6.245, 12.769], [4.477, 4.365, 24.688], [9.238, 7.618, 20.402], [2.697, 8.765, 20.054], [9.734, 1.973, 22.683], [2.729, 8.469, 24.267], [1.49, 6.218, 16.633], [7.008, 8.041, 17.103], [1.188, 0.897, 15.956], [5.974, 6.036, 18.515], [7.977, 4.366, 24.689], [7.817, 0.706, 21.017], [9.731, 9.943, 22.88], [3.711, 1.557, 15.494], [0.798, 5.912, 21.062], [6.228, 4.69, 22.875], [2.534, 6.892, 20.451], [4.924, 10.04, 17.422], [4.48, 7.172, 24.633], [2.727, 7.22, 22.68], [9.739, 7.222, 22.681], [3.886, 4.291, 16.754], [7.977, 5.805, 23.162], [9.791, 8.335, 16.55], [2.725, 4.693, 22.878], [7.978, 0.555, 23.167], [4.48, 9.613, 24.691], [7.977, 9.615, 24.692], [0.981, 9.619, 24.697], [6.353, 6.202, 20.465], [10.35, 6.768, 17.374], [5.907, 4.155, 20.299], [1.233, 3.606, 16.318], [9.106, 5.647, 16.376], [8.735, 6.503, 18.626], [5.772, 3.173, 14.686], [8.279, 2.79, 14.531], [10.312, 0.831, 18.61], [8.937, 2.442, 16.954], [2.251, 4.717, 17.622], [2.006, 2.356, 15.161], [2.669, 0.62, 18.649], [6.855, 6.42, 15.034], [0.504, 7.581, 19.083], [8.272, 5.662, 21.066], [1.462, 2.395, 13.466], [7.362, 6.165, 16.957], [5.27, 9.5, 19.772], [2.166, 9.507, 14.472], [2.653, 2.785, 11.316], [0.362, 4.781, 18.53], [7.229, 0.6, 16.156]]}, "structure_after_r2SCAN": {"cell_angstrom": [10.5, 10.5, 30.0], "elements": "Si Si Si O O Si O Si O O O O O Si O Si O Si O O O Si O O Si O O O O O Si Si Si O Si Si O Si O O O O Si O Si O O O O O Si Si O O O Si Si O O O Si O O Si O O O O O O O O O O Hf O Hf Hf Hf O O Hf O O O O O O Hf Hf O Hf Hf O O Hf Hf O O Hf Hf Hf O O O Hf O Hf O Hf Hf O O O O O Hf O O Hf O O O O O O O O O O Hf O O O O O Hf O O Hf O O O Hf Ta O O O O Ba O O Ba Ta Ta O O O O O Ta Ba O Ba O O", "tags": "0111111110000101010111011111001000110011111001111100000000010000100101112111222211211221122121221212212121112212111211221111212112112221212222211111111111111111111111", "positions_angstrom": [[6.223, 4.49, 6.672], [5.998, 4.242, 9.816], [8.456, 2.583, 10.69], [3.618, 7.431, 13.595], [10.32, 8.433, 14.054], [2.709, 5.727, 9.928], [1.518, 4.577, 9.45], [9.598, 8.138, 12.684], [3.213, 5.705, 11.508], [4.187, 0.811, 6.021], [7.568, 8.087, 6.123], [6.368, 3.982, 8.2], [7.666, 4.291, 5.924], [3.664, 9.046, 13.934], [9.73, 7.758, 7.604], [3.997, 5.972, 12.953], [4.166, 2.169, 8.215], [8.629, 1.624, 13.653], [9.373, 4.705, 7.858], [8.842, 1.808, 12.023], [3.633, 4.689, 13.868], [3.994, 9.519, 11.132], [4.89, 8.663, 6.476], [8.428, 6.938, 12.738], [7.286, 9.863, 12.457], [6.245, 5.853, 10.121], [8.809, 9.478, 12.202], [6.785, 10.25, 10.951], [3.679, 10.112, 8.315], [10.27, 10.38, 7.332], [7.444, 0.092, 9.476], [9.988, 9.17, 8.346], [6.169, 7.696, 6.932], [6.127, 0.39, 8.497], [5.343, 7.052, 9.545], [6.933, 7.015, 13.416], [9.416, 6.224, 5.574], [9.2, 7.764, 6.069], [9.781, 3.449, 10.248], [4.003, 6.226, 8.998], [4.383, 9.778, 12.647], [10.594, 7.954, 11.4], [1.282, 8.34, 10.395], [8.571, 9.499, 9.023], [10.389, 3.931, 8.871], [4.795, 8.253, 10.515], [8.261, 1.485, 9.517], [7.173, 3.534, 10.735], [1.763, 6.976, 9.794], [9.83, 0.788, 14.296], [9.216, 4.729, 6.228], [3.746, 9.859, 6.695], [6.428, 7.874, 8.555], [5.076, 3.48, 6.066], [2.205, 9.547, 6.154], [0.645, 10.102, 5.998], [0.906, 2.618, 6.329], [0.977, 9.071, 8.966], [0.717, 1.18, 5.526], [4.581, 3.709, 10.291], [3.995, 2.358, 6.595], [5.842, 6.102, 6.634], [2.51, 2.918, 6.203], [4.596, 0.791, 8.978], [4.247, 0.561, 10.523], [0.59, 2.769, 7.949], [10.373, 3.712, 5.652], [2.403, 9.28, 11.073], [10.183, 8.895, 5.303], [6.571, 8.617, 13.251], [7.221, 0.57, 13.591], [4.489, 9.648, 15.19], [10.003, 5.42, 22.718], [3.412, 4.081, 18.928], [10.31, 5.08, 20.12], [8.869, 3.637, 19.812], [1.254, 1.285, 23.01], [6.503, 9.194, 24.107], [2.999, 3.947, 24.11], [6.503, 10.668, 22.718], [7.1, 4.85, 16.968], [10.052, 1.873, 20.251], [6.503, 2.695, 22.525], [7.614, 8.701, 20.117], [3.291, 6.664, 18.624], [4.751, 2.65, 24.483], [1.253, 2.656, 24.483], [4.807, 1.901, 20.838], [6.84, 2.967, 20.414], [10.003, 3.949, 24.11], [3.004, 10.67, 22.724], [1.394, 10.351, 18.887], [6.5, 3.946, 24.109], [1.97, 9.924, 16.948], [1.253, 7.904, 24.483], [10.006, 9.198, 24.112], [3.469, 11.195, 16.54], [3.003, 2.698, 22.524], [4.71, 7.034, 20.881], [4.753, 1.284, 23.009], [4.751, 6.532, 23.003], [5.495, 4.674, 18.245], [6.506, 7.944, 22.521], [10.109, 10.167, 20.053], [8.249, 2.651, 24.481], [0.616, 10.038, 15.14], [1.02, 3.602, 20.417], [2.951, 2.553, 20.167], [8.254, 7.901, 24.476], [1.252, 6.537, 23.007], [6.571, 10.273, 15.794], [1.249, 5.098, 24.536], [6.116, 2.815, 18.612], [1.476, 1.191, 20.808], [5.683, 6.085, 12.817], [4.752, 5.092, 24.531], [9.547, 8.304, 20.25], [3.005, 9.454, 19.858], [10.009, 2.7, 22.526], [3.004, 9.196, 24.11], [1.787, 6.852, 16.471], [7.295, 8.607, 16.582], [1.693, 1.524, 15.55], [6.254, 6.759, 18.356], [8.251, 5.093, 24.532], [8.108, 1.406, 20.866], [10.005, 10.67, 22.723], [4.117, 2.21, 15.233], [1.061, 6.604, 20.899], [6.502, 5.417, 22.718], [2.808, 7.589, 20.276], [5.301, 10.785, 17.222], [4.754, 7.899, 24.476], [3.002, 7.947, 22.523], [10.014, 7.95, 22.524], [4.24, 4.982, 16.643], [8.252, 6.532, 23.005], [10.145, 9.017, 16.619], [3.0, 5.42, 22.721], [8.253, 1.282, 23.01], [4.755, 10.34, 24.534], [8.252, 10.342, 24.535], [1.255, 10.346, 24.54], [6.64, 6.928, 20.313], [10.645, 7.364, 17.256], [6.262, 4.871, 20.161], [1.634, 4.174, 16.106], [9.387, 6.304, 16.215], [9.022, 7.135, 18.498], [6.084, 3.878, 14.719], [8.377, 3.058, 14.245], [10.656, 1.545, 18.431], [9.463, 3.098, 16.65], [2.559, 5.35, 17.447], [2.473, 3.131, 14.764], [2.986, 1.318, 18.509], [6.966, 6.562, 14.962], [0.836, 8.231, 18.96], [8.557, 6.379, 20.918], [1.605, 2.898, 13.202], [7.633, 6.757, 16.834], [5.603, 10.277, 19.579], [2.194, 9.647, 14.042], [2.422, 2.559, 10.969], [0.659, 5.412, 18.349], [7.702, 1.187, 16.207]]}, "run_times": ["melt and quench of 2 cells with the learned potential PET-MAD, 64 runs (166 atoms): 1,967 to 9,373 s each on 4 vCPUs (AMD EPYC, Intel Xeon).", "r²SCAN relaxation, 128 runs (166 atoms): 128 to 1,095 s each on 16 vCPUs (AMD EPYC, Intel Xeon).", "HSE06 single point, 4 runs (166 atoms): 546 to 1,048 s each on 16 vCPUs (AMD EPYC, Intel Xeon)."]}